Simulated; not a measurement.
{"formula": "NaAg4F7", "space_group": "P1", "property": "band gap", "method": {"name": "HSE06, without phonons or spin–orbit coupling", "program": "dft", "known_error": "We have no test on such magnets, and in our tests on 44 magnetic insulators of 3d metals HSE06 missed the measured gap by 0.7 eV on average."}, "notes": ["Whether the gap is direct is judged in the zone of the magnetic cell, which is twice as large as the crystal's primitive cell and folds its bands.", "The remaining notes are on the crystal's structure and ground state.", "r²SCAN can choose the wrong magnetic order, or give one to a crystal that really has none."], "caution": "The crystal's structure or ground state is in some doubt; see the notes after the results.", "values": {"band_gap_eV": 1.8, "gap_type": "indirect, but nearly direct", "least_direct_gap_eV": 1.82, "sizes_of_the_largest_moments_within_atomic_spheres_μB": {"Ag": 0.58, "F": 0.1}}, "structure": {"cell": {"a": 3.297, "b": 5.636, "c": 9.551, "alpha": 105.62, "beta": 92.38, "gamma": 99.84}, "sites": [["Na", "1a", 0, 0, 0], ["Ag", "1a", -0.1182, 0.7722, 0.5822], ["Ag", "1a", 0.2146, 0.3802, 0.7758], ["Ag", "1a", 0.5242, 0.1667, 0.3782], ["Ag", "1a", 0.7597, 0.5506, 0.1582], ["F", "1a", -0.166, 0.7084, 0.7889], ["F", "1a", 0.0767, 0.2948, 0.2211], ["F", "1a", 0.1706, 0.4575, 0.5283], ["F", "1a", 0.4435, 0.8052, 0.0954], ["F", "1a", 0.5801, 0.268, 0.957], ["F", "1a", 0.5854, 0.0835, 0.6292], ["F", "1a", 0.92, 0.8167, 0.3674]], "relaxed_in": "r²SCAN", "starting_structure": "a calculated one from the Alexandria database"}, "ground_state": {"method": "r²SCAN", "program": "dft", "energy_above_hull_meV_per_atom": 2, "band_gap_eV": 0.58, "magnetic_order": "antiferromagnetic"}, "notes_on_the_results": {"notes": ["The remaining notes are on the crystal's structure and ground state.", "The crystal's relaxation moved far from the starting structure."]}, "run_times": {"this_property": ["HSE06 single point with band energies (24 atoms, 24 k-points, bands at 7 k-points, spin-polarised): 71 s on 16 vCPUs (AMD EPYC)."]}}